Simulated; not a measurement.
{"formula": "Sn2Se3S", "space_group": "Pmn2_1", "property": "band gap under pressure", "method": {"name": "r²SCAN+rVV10, from cells of slightly less and more volume with the shape and atoms relaxed, at 0 K", "program": "dft", "known_error": "In our tests of r²SCAN on nine mostly stiff crystals without moments, the gap's dE/d ln V was on average 1.0 eV from the measured one and its dE/dP 7 meV per GPa, though a soft crystal's error per GPa can be many times that."}, "notes": ["Its molecules, chains or layers are only weakly bound to one another, so the modulus, and any slope per GPa, is rough.", "The slopes leave out spin–orbit coupling, which can change them."], "caution": "The crystal's structure or ground state is in some doubt; see the notes after the results.", "values": {"gap_slope_with_pressure_meV_per_GPa": -86.4, "gap_slope_with_log_volume_eV": 2.11, "least_direct_gap_slope_with_log_volume_eV": 1.56, "hydrostatic_bulk_modulus_GPa": 24.5}, "structure": {"cell": {"a": 3.786, "b": 6.552, "c": 12.345}, "sites": [["Sn", "2a", 0, 0.082, -0.0014], ["Sn", "2a", 0, 0.4142, 0.5], ["Se", "2a", 0, 0.4183, 0.8707], ["Se", "2a", 0, 0.7516, 0.1282], ["Se", "2a", 0, 0.7504, 0.6273], ["S", "2a", 0, 0.0842, 0.3831]], "relaxed_in": "r²SCAN+rVV10", "starting_structure": "a calculated one from the Open Quantum Materials Database"}, "ground_state": {"method": "r²SCAN+rVV10", "program": "dft", "energy_above_hull_meV_per_atom": 6, "band_gap_eV": 0.83, "band_gap_with_spin_orbit_eV": 0.79, "magnetic_order": "none"}, "notes_on_the_results": {"notes": ["With 2% less and more volume (steps of 0.02 in ln V), and the shape and atoms relaxed, the pressure changes by +0.55 and −0.43 GPa, which is a bulk modulus of 24.5 GPa. Each 1% of volume changes a by 0.10%, b by 0.10% and c by 0.81%.", "The r²SCAN+rVV10 gap changes by −43 meV when squeezed and by +42 meV when stretched, so dE/d ln V is 2.11 eV and dE/dP is −86.4 meV per GPa.", "The least direct gap changes by −31 meV when squeezed and by +32 meV when stretched, so its dE/d ln V is 1.56 eV and its dE/dP is −63.7 meV per GPa.", "The remaining notes are on the crystal's structure and ground state.", "At its size, the gap in r²SCAN+rVV10 is typically 20 to 40% too narrow, by our tests, and can be under half the real one."]}, "run_times": {"this_property": ["r²SCAN+rVV10 relaxation in a fixed cell, 6 runs (12 atoms, 112 k-points): from 21 s (1 step) to 41 s (5 steps) on 16 vCPUs, summing to 3.0 min.", "r²SCAN+rVV10 single point with band energies, 3 runs (12 atoms, bands at 22 k-points): from 49 s (72 k-points) to 50 s (80 k-points) on 4 vCPUs (Intel Xeon), summing to 2.5 min.", "Together these used 58 vCPU-minutes."]}}